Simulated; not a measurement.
{"formula": "BaLaPd2Sb2", "space_group": "P-3m1", "property": "Mössbauer parameters", "of": {"nucleus": "121Sb"}, "method": {"name": "r²SCAN+rVV10", "program": "dft", "known_error": "In our tests its isomer shifts missed 16 measured ones by 0.5 mm/s on average, and its quadrupole couplings missed 83 measured ones of various elements, three of them Sb's, by 10% in the median."}, "notes": ["The parameters are for atoms at rest. Velocities are for the γ ray of 37.13 keV. The coupling is eQVzz, for the ground level's tabulated quadrupole moment Q of −543 mb (Stone, IAEA, INDC(NDS)-0833, 2021).", "The isomer shift is against InSb, from the density at the nucleus by a straight line that is fitted to the measured shifts of 16 sites. In our tests that line put InSb itself at +0.47 mm/s, and not at zero. How well it ranks similar crystals hasn't been tested.", "Spin–orbit coupling is left out, which can move the gradients at and beside Sb. In our tests it moved some heavy elements' by next to nothing, and Bi's in Bi₂Se₃ by over half."], "values": {"sites": {"Sb": {"isomer_shift_mm_per_s": 1.69, "quadrupole_coupling_mm_per_s": 6.6, "Vzz_1e21_V_per_m2": -15.1, "asymmetry": 0, "Vzz_axis": "along c"}}}, "structure": {"cell": {"a": 4.591, "c": 9.035}, "sites": [["Ba", "1a", 0, 0, 0], ["La", "1b", 0, 0, 0.5], ["Pd", "2d", "1/3", "2/3", 0.2753], ["Sb", "2d", "1/3", "2/3", 0.733]], "relaxed_in": "r²SCAN+rVV10", "starting_structure": "a calculated one from the Open Quantum Materials Database"}, "ground_state": {"method": "r²SCAN+rVV10", "program": "dft", "energy_above_hull_meV_per_atom": 0, "magnetic_order": "none"}, "notes_on_the_results": {"notes": ["By Löwdin's projections, Sb's valence shell holds 1.50 s and 3.79 p electrons, of which the p orbital along the axis of Vzz holds 1.39 electrons, and the two across it 1.20 each on average. These counts move charge from anions to cations, so they compare only between sites with like neighbours, and to about 0.03 electron. In our tests an imbalance of under 0.2 electron followed the gradient poorly. In a few test crystals an s electron was worth about −19 mm/s of shift, and a p electron +1."]}, "run_times": {"this_property": ["r²SCAN+rVV10 single point with electric field gradients, 2 runs (6 atoms): 10 s (1,344 k-points) and 14 s (2,916 k-points) on 16 vCPUs (AMD EPYC).", "r²SCAN+rVV10 single point (6 atoms, 576 k-points): 24 s on 4 vCPUs (AMD EPYC).", "Together these used 8.0 vCPU-minutes."]}}